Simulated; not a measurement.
{"formula": "Ba2MnO3", "space_group": "C2/c", "property": "vacancy", "of": {"defect": "Mn vacancy", "charge": 0}, "method": {"name": "r²SCAN+U (U = 1.7 eV on Mn) supercell, relaxed in a fixed cell", "program": "dft", "known_error": ""}, "notes": ["It is in an antiferromagnetic supercell of 72 atoms that repeats every 10.5 Å.", "With a U, the energy of elemental Mn has a shift that is fitted to measured formation enthalpies.", "In the compound the chemical potential of Mn is at most its element's, and wherever it is lower, the vacancy costs less by as much.", "Only the neutral defect was calculated, though in a crystal with a gap a charged one may cost less.", "The remaining notes are on the crystal's structure and ground state.", "A measured crystal that otherwise matches it is reported with a distortion to a lower symmetry, which the calculated one lacks.", "In our tests on oxides of divalent Mn or Ni, the gap in r²SCAN with a U was mostly too narrow, by up to 1.8 eV.", "r²SCAN+U can choose the wrong magnetic order, or give one to a crystal that really has none."], "values": {"formation_energy_with_its_atom_put_in_its_element_eV": 2.9, "element_as": "Mn's fitted energy", "change_of_net_moment_muB": 3.0}, "structure": {"cell": {"a": 5.825, "b": 11.6, "c": 12.696, "beta": 93.76}, "sites": [["Ba", "8f", 0.2292, 0.2056, 0.3498], ["Ba", "8f", 0.2353, 0.1052, 0.9262], ["Mn", "8f", 0.2156, 0.4967, 0.8323], ["O", "4e", 0, 0.005, 0.25], ["O", "4e", 0, 0.3929, 0.25], ["O", "8f", 0.1842, 0.3268, 0.8683], ["O", "8f", 0.2276, 0.0979, 0.5357]], "relaxed_in": "r²SCAN+U (U = 1.7 eV on Mn)", "starting_structure": "a measured one from the Crystallography Open Database"}, "ground_state": {"method": "r²SCAN+U", "program": "dft", "energy_above_hull_meV_per_atom": 0, "magnetic_order": "antiferromagnetic"}, "notes_on_the_results": {"notes": ["A magnetic order or a slight distortion makes its Mn atoms unlike, and this is the cheapest that was calculated.", "Relaxing moves the nearest atoms: 4 O by 0.23 to 0.34 Å outwards.", "The crystal's gap in r²SCAN+U is 2.74 eV, and the vacancy leaves 2.0 empty states in it, about 1.4 eV above the valence band.", "If Mn's charge in the crystal is +2, as was assumed, its vacancy leaves two holes. A U can hold them on single atoms, so relaxations were started with them on chosen atoms, and with none chosen. In the lowest, they go mainly to 1 Mn at 3.2 Å and 1 Mn at 4.0 Å from the empty site. The moment within those atoms' spheres is 3.1 μB, against 3.9 in the crystal. Of the three starts, two ended in that state. The start on 1 Mn at 4.0 Å and 1 Mn at 5.1 Å ended with them on 1 Mn at 4.0 Å and 1 Mn at 5.1 Å, 0.27 eV higher. No start put a lone hole on a single anion. Other placements may be lower.", "A learned potential (PET-OMat) gave DFT its first guesses, and found no other low minimum by pushing the atoms around this vacancy. Four further starting structures for DFT, on one of the sites, had a new bond between two of the vacancy's anions, or one anion moved into the empty site. Those gave no clearly lower form. Also relaxed: another Mn, at the same energy (its largest move is O's 0.37 Å); Mn from a starting structure with bonded anions, 2.87 eV higher (its largest move is O's 1.79 Å, its shortest new contact is O–O at 1.49 Å and its highest filled level lies about 0.3 eV above the valence band); Mn from a starting structure with bonded anions, 3.08 eV higher (its largest move is O's 1.13 Å, its shortest new contact is O–O at 1.52 Å and its highest filled level lies about 0.3 eV above the valence band).", "The remaining notes are on the crystal's structure and ground state.", "The crystal's relaxation began in space group Cc with 24 atoms in the primitive cell, and ended within 0.03 Å of the higher symmetry of space group C2/c."]}, "run_times": {"this_property": ["The learned potential PET-OMat, relaxations of a supercell with a vacancy (71 atoms, 2 defect positions): 72 s on 16 vCPUs (AMD EPYC).", "r²SCAN+U relaxation in a fixed cell, 19 runs (9 k-points, spin-polarised): from 90 s (72 atoms, 5 steps) to 10 min (71 atoms, 23 steps) on 16 vCPUs (AMD EPYC), summing to 78 min.", "r²SCAN+U single point, 4 runs (spin-polarised): from 20 s (24 atoms, 27 k-points) to 1.8 min (71 atoms, 18 k-points) on 16 vCPUs (AMD EPYC), summing to 4.4 min.", "Together these used 22 vCPU-hours.", "Its runs, timed or not, include those on the perfect crystal, but not any shared ones behind its element's energy."]}}